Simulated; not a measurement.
{"formula": "LaYSe3", "space_group": "Pnma", "property": "large polarons", "method": {"name": "r²SCAN+rVV10, by Fröhlich's model and Feynman's solution of it, from the band masses, the Born charges and the vibrations at Γ, with the response to a field in r²SCAN", "program": "dft", "known_error": "In our tests on six simple semiconductors and halides, the electrons' coupling lay within 20% of the value that follows from measurements in five (listed by Devreese, arXiv:cond-mat/0004497) and was half of it in CuCl (whose measured phonon we took from memory), and holes, edges of d or f bands and compounds of Pb, Bi or Po weren't tested."}, "notes": ["Spin–orbit coupling is left out. Where an edge is made of the levels of Se, other than s levels, it can change that carrier's mass severalfold, and the other values change with the mass.", "Masses are in electron masses, at the polar phonons' energy from each band edge, and α is the Fröhlich coupling. The model leaves out short-range forces, which can trap a carrier whatever its α.", "Here k is in the reciprocal vectors of the cell that is given."], "caution": "Some of these results are doubtful; see the notes after them.", "structure": {"cell": {"a": 7.782, "b": 4.198, "c": 16.047}, "sites": [["La", "4c", 0.1396, 0.25, 0.2001], ["Y", "4c", 0.272, 0.25, 0.9567], ["Se", "4c", 0.0099, 0.25, 0.3951], ["Se", "4c", 0.1526, 0.25, 0.7846], ["Se", "4c", 0.3742, 0.25, 0.5602]], "relaxed_in": "r²SCAN+rVV10", "starting_structure": "a calculated one from the Alexandria database"}, "values": {"electron_frohlich_coupling": 1.06, "electron_polaron_binding_meV": 28, "electron_polaron_mass_m_e": 0.51, "hole_frohlich_coupling": null, "hole_polaron_binding_meV": null, "hole_polaron_mass_m_e": null, "mean_longitudinal_polar_phonon_meV": 26}, "ground_state": {"method": "r²SCAN+rVV10", "program": "dft", "energy_above_hull_meV_per_atom": 3, "magnetic_order": "none"}, "notes_on_the_results": {"notes": ["ε∞ is 8.02 and ε₀ is 18.5, and 1/ε∞ − 1/ε₀, as a mean over directions, is 0.0704. The longitudinal polar modes that screen most lie between 20 and 29 meV.", "Electrons, at Γ: the conductivity mass is 0.42, and α uses ⟨√m⟩² = 0.42. Summed over the polar modes, α is 1.06, and with a mean phonon of 26 meV the length √(ħ/2mω) is 18.6 Å. The polaron is bound by 27.8 meV, and its mass is 0.51.", "Holes, at a point near k = (0.42, 0, 0): the conductivity mass is 0.83, and α uses ⟨√m⟩² = 0.88. Summed over the polar modes, α is 1.52, and with a mean phonon of 26 meV the length √(ħ/2mω) is 12.9 Å. The polaron is bound by 40.4 meV, and its mass is 1.1. By direction and band, the masses run from about 0.51 to 1.5 or more, so one mass stands for them only roughly. None of these numbers for the holes counts as a value, since in r²SCAN+rVV10 another valley at Γ, or a flat stretch of the band, lies within 0.05 eV of their edge, and the model leaves that out.", "With so narrow a calculated gap, ε∞ and a light band's mass can be far off, and the polarons' values with them.", "The remaining notes are on the crystal's structure and ground state.", "At its size, the gap in r²SCAN+rVV10 is typically 20 to 40% too narrow, by our tests, and can be under half the real one."]}, "run_times": {"this_property": ["r²SCAN+rVV10 finite-difference Γ-point phonons with their ground state (20 atoms, 40 k-points): 4.7 min on 16 vCPUs (Intel Xeon).", "r²SCAN DFPT permittivity and Born charges with their ground state (20 atoms, 40 k-points, further k-points of its own for the field's response): 2.2 min on 16 vCPUs (Intel Xeon).", "r²SCAN+rVV10 single point with band energies, 4 runs (20 atoms, 40 k-points): from 14 s (bands at 4 k-points) to 41 s (bands at 98 k-points) on 16 vCPUs, summing to 85 s.", "Together these used 2.2 vCPU-hours."]}}